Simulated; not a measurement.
{"formula": "Pb7Bi4Se13", "space_group": "C2/m", "property": "an insulator's quasiparticle gap, with spin–orbit coupling", "method": {"name": "G₀W₀ with spin–orbit coupling, starting from the crystal as relaxed in r²SCAN+rVV10", "program": "dft", "run_in": "G₀W₀ with spin–orbit coupling", "as_run": ["G₀W₀ from r²SCAN, by the DFT code, on the structure that r²SCAN+rVV10 relaxed in the DFT code, with the screening's full dependence on frequency and without phonons. Each band edge is then moved as spin–orbit coupling moves it in r²SCAN."], "by_quantity": ["band gap, least direct gap: G₀W₀ from r²SCAN, plus r²SCAN's shift by spin–orbit coupling"], "in_general": "One step of many-body perturbation theory corrects the band edges, usually r²SCAN's. With elements beyond Ni, each then moves as spin–orbit coupling moves it in r²SCAN. Excitons and phonons are left out. On 23 heavy-atom crystals it missed measured gaps by 0.2 eV on average and 0.9 at worst, mostly too wide. Beyond those, CsF's was 0.8 too narrow. Copper's filled d levels make gaps about 1 eV too narrow, probably partly because our basis is incomplete. The DFT code calculates the quasiparticle levels, and r²SCAN's with and without the coupling. Our own scripts extrapolate the first in plane waves and k-points, interpolate them onto the crystal's denser bands, and add the coupling's effect.", "caveats": ["No parameter was fitted to measurement, but r²SCAN is G₀W₀'s usual start here because it came nearest to measured gaps in tests, which may have included this crystal.", "The real crystal has Pb and Bi partly mixed. This is an ordered model of it."]}, "notes": ["G₀W₀ from r²SCAN, by the DFT code, on the structure that r²SCAN+rVV10 relaxed in the DFT code, with the screening's full dependence on frequency and without phonons. Each band edge is then moved as spin–orbit coupling moves it in r²SCAN."], "caution": "Some of these results are doubtful; see the notes after them.", "structure": {"cell": {"a": 14.072, "b": 4.229, "c": 23.654, "beta": 96.79}, "sites": [["Pb", "2a", 0, 0, 0], ["Pb", "4i", 0.1472, 0, 0.5414], ["Pb", "4i", 0.2611, 0, 0.2844], ["Pb", "4i", 0.4799, 0, 0.163], ["Bi", "4i", 0.2571, 0, 0.9138], ["Bi", "4i", 0.4407, 0, 0.6234], ["Se", "2d", 0, 0.5, 0.5], ["Se", "4i", 0.0784, 0, 0.6518], ["Se", "4i", 0.1207, 0, 0.1178], ["Se", "4i", 0.1514, 0, 0.8071], ["Se", "4i", 0.2082, 0, 0.408], ["Se", "4i", 0.3672, 0, 0.0402], ["Se", "4i", 0.3834, 0, 0.7314]], "relaxed_in": "r²SCAN+rVV10", "starting_structure": "a calculated one from the Materials Project"}, "values": {"band_gap_by_G₀W₀_plus_r²SCAN's_shift_by_spin–orbit_coupling_in_eV": 0.39, "least_direct_gap_by_G₀W₀_plus_r²SCAN's_shift_by_spin–orbit_coupling_in_eV": 0.39, "excess_of_the_least_direct_gap_over_the_band_gap_by_G₀W₀_plus_r²SCAN's_shift_by_spin–orbit_coupling_in_eV": 0}, "notes_on_the_results": {"notes": ["Band gap in G₀W₀, with spin–orbit coupling: 0.39 eV, direct, at the zone-boundary point k = (1, 0, −0.5). Here k is in the reciprocal axes of the conventional cell. Without the coupling the band gap is 0.98 eV. The steps and the error that follow are of that gap.", "In r²SCAN without rVV10, G₀W₀'s two edge states lie 0.77 eV apart. With bare exact exchange in place of r²SCAN's exchange and correlation they would lie 5.0 eV apart, so screening takes back 4.1 eV. The quasiparticles' weights Z are 0.77 at the top and 0.79 at the bottom.", "Convergence: 12 k-points, with the screening and the empty bands cut off at 100 eV, give an unconverged 0.87 eV. Extrapolating the mesh, from 5 and 12 points, changes that by −0.07 eV. Extrapolating the basis, by runs with harder PAW files and cutoffs of up to 260 eV on a coarser mesh, and by a remainder that is fitted to higher cutoffs in small cells, changes it by +0.17 eV. An edge lies between the mesh's points, where the correction is interpolated. The numerical error is about ±0.09 eV, mostly from the k-mesh.", "With the coupling, r²SCAN's least direct gap is 0.22 eV. Its bands are taken not to be inverted, since the states on the gap's two sides don't exchange their weights on the elements."], "on_the_method": {"caveats": ["An edge lies between the mesh's points, where the correction is interpolated. The numerical error is about ±0.09 eV, mostly from the k-mesh."], "uncertainty_of_the_calculation": {"band gap": "0.09 eV"}}}, "run_times": {"this_calculation": ["G₀W₀@r²SCAN quasiparticle energies with their ground state, 3 runs (24 atoms): from 24 s (3 k-points, 1,770 bands, 100 eV screening cutoff) to 47 s (5 k-points, 1,770 bands, 100 eV screening cutoff) on 16 vCPUs, summing to 1.9 min.", "G₀W₀@r²SCAN quasiparticle energies with their ground state, 3 runs (24 atoms): from 67 s (3 k-points, 3,591 bands, 165 eV screening cutoff) to 5.7 min (3 k-points, 6,880 bands, 260 eV screening cutoff) on 60 vCPUs (AMD EPYC), summing to 8.0 min.", "r²SCAN+rVV10 single point with band energies (24 atoms, 40 k-points, bands at 3 k-points): 14 s on 16 vCPUs (Intel Xeon).", "r²SCAN single point (24 atoms, 20 k-points): 25 s on 4 vCPUs (AMD EPYC).", "r²SCAN single point (24 atoms, 80 k-points): 26 s on 16 vCPUs (AMD EPYC).", "r²SCAN single point with band energies, 4 runs (24 atoms, 40 k-points): from 14 s (bands at 11 k-points) to 45 s (bands at 98 k-points) on 16 vCPUs, summing to 92 s.", "r²SCAN+SOC single point with band energies, 2 runs (24 atoms, 40 k-points): 60 s (with a search for the band edges over many further k-points) and 63 s (bands at 9 k-points) on 16 vCPUs.", "Together these used 9.6 vCPU-hours."]}}